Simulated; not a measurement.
{"molecule": "Nb(O)Me3", "what": "How trimethyloxoniobium ionises, takes up an electron and breaks into ions, in the gas", "formula": "C3H9NbO", "ligands": {"Me": "methyl"}, "about": "Each species is calculated as one molecule in vacuum, in its lowest form found. Molecules are chosen to fill series, and some have never been made.", "series": ["The ions of M(O)Me3, in the gas", "The ions of Nb(O)X3, in the gas", "The ions of Nb(O)Meₙ, in the gas", "Ions by the loss of O from M(O)Me3, in the gas", "Ions by the loss of O from Nb(O)X3, in the gas", "Ions by the loss of O from Nb(O)Meₙ, in the gas", "Ions by the loss of Me from M(O)Me3, in the gas", "Ions by the loss of X from Nb(O)X3, in the gas", "Ions by the loss of Me from Nb(O)Meₙ, in the gas"], "method": {"program": "PySCF 2.15.1, with density fitting. Our own code converges most of its orbitals, by direct minimisation, moves the atoms, and does some of its sums in a faster order.", "structures": "Relaxed in ωB97X-D3(BJ) and def2-TZVP (def2-SVP on C and H past 12 atoms), with core potentials beyond Kr, and with diffuse s and p functions for an anion. Differences of its forces gave the harmonic vibrations. Hirshfeld's charges and spins rest on spherical, spin-restricted Hartree–Fock atoms in their ground configurations, with fractional fillings.", "search": "A neutral's shapes, conformers and spins were searched with the learned potential OrbMol-v2, and then with DFT. Each ion was relaxed in its likely spins, first in def2-SVP, from the neutral's structure, from forms that the potential proposed and, with up to 8 atoms, from stretched and bent ones. It's the lowest form that any start reached, even if its bonds changed. Other isomers weren't searched for, and may lie lower.", "energies": "Differences of single points on those structures, with all electrons and scalar relativity (X2C), in x2c-TZVPPall with diffuse s, p and d functions (on H, x2c-TZVPall with a diffuse s). Each electronic state is the lowest found in ωB97X-D3(BJ), and the other methods start from it. Open shells are unrestricted, and so is a singlet where that was found to lower it. The main method is ωB97M-V, whose VV10 term is added after convergence, and B2GP-PLYP is a double hybrid. Each species has the spin that is lowest in ωB97M-V, unless all three other functionals put another lower. PBE0, and r²SCAN more so, tend to spread a hole or an extra electron too widely, which makes such ions too stable. An anion counts only if it holds its electron, in ωB97M-V and at its own structure, since the energy of one that doesn't depends on the basis.", "CCSD(T)": "On BHandHLYP's determinant of the same state, in x2c-QZVPPall with diffuse s to f functions (on H, x2c-TZVPPall with diffuse s and p). The empty orbitals are cut to the natural ones with fillings over about 10⁻⁴, and MP2 adds the rest. The valence is correlated, with the outer core of groups 1 to 12 and the filled d shell of groups 13 and 14. It isn't extrapolated to a complete basis.", "shared_terms": "Every method's value includes the same spin–orbit shift, from two-component X2C with Boettger's screening, in a split-valence basis, with 30% exact and 70% non-collinear Slater exchange, whose spin part is scaled where a transition metal's spin would otherwise change. In tests that scaling itself lowered a state by up to 0.14 eV (2% of an ionisation energy), and which states had it isn't recorded. The shift can also miss much of a degenerate level's lowering, which matters most in small radicals of heavy metals. Adiabatic values and thresholds are for 0 K, with the same unscaled zero-point energies. Vertical ones have none. An affinity is positive where the anion lies below the neutral.", "neutrals_whose_search_was_refined_in_PBE0-D3(BJ)_in_dft": ["Nb(O)Me3", "Nb(O)Me2", "CH3"]}, "checks_against_measurements": ["On 24 measured vertical ionisation energies of transition metals' compounds (d⁰ and d¹⁰ halides and oxides, metallocenes and two carbonyls), ωB97M-V is off by a mean of 0.22 eV (2.3%), which passes the limit of 5% that was set beforehand, as do its trends. It had no case like this one, so this counts as unchecked.", "On 23 measured adiabatic ionisation energies of transition metals' compounds (small oxides, carbonyls, Cp compounds and three monofluorides), ωB97M-V is off by a mean of 0.22 eV (2.9%), which passes the limit of 5% that was set beforehand, as do its trends. It had no case like this one, so this counts as unchecked.", "On 36 measured adiabatic electron affinities of transition metals' compounds (mostly oxides and carbonyls, with only two halides), ωB97M-V is off by a mean of 0.20 eV (9.8%), which passes the limit of 12% that was set beforehand, as do its trends. It had no case like this one, so this counts as unchecked.", "On 14 measured vertical detachment energies (two thirds of them of metal halides' closed-shell anions), ωB97M-V is off by a mean of 0.13 eV (2.7%), but that is too few to judge. It gave no value for 1 more. Its mean signed error is -2.0%, and its largest is 0.22 eV. Its differences between related molecules are 17% off, and 5 of the 5 that are clearly not zero have the right sign. The other methods' mean errors are PBE0-D3(BJ) 11.1% on 14, r²SCAN-D4 15.0% on 14, B2GP-PLYP-D3(BJ) 5.4% on 14, CCSD(T) 1.2% on 14.", "On 16 measured thresholds of dissociative ionisation (of halomethanes, three hydrides and three carbonyls), ωB97M-V is off by a mean of 0.25 eV (2.1%), which passes the limit of 3% that was set beforehand, as do its trends. It had no case like this one, so this counts as unchecked.", "Vertical affinities and the other thresholds have no check of their own."], "check_of_the_search": "120 of these molecules, of up to 25 atoms, were drawn at random and calculated again from other starts, with twice the search. Of 63 main-group ones, 59 kept their ionisation energies and adiabatic affinity within 0.05 eV (about 0.5% of an ionisation energy), and in 1 a value changed by over 0.2 eV or only one search found the ion. Of 57 with a transition metal, 54 kept their ionisation energies and adiabatic affinity within 0.05 eV (about 0.5% of an ionisation energy), and in none a value changed by over 0.2 eV or only one search found the ion.", "check_in_a_second_code": "Psi4 1.11 repeated ωB97M-V's single points for 56 small molecules drawn at random, from its own first guess and with no search for the electronic state. Of 99 adiabatic ionisation energies and affinities, 88 agree within 0.02 eV (about 0.2% of an ionisation energy, or 1% of an affinity), and 9 differ by over 0.1 eV. In 8 of those Psi4's total energies are the higher, as they would be if it stopped in a higher state. The median difference is 0.3 meV. ", "doubts": ["Some of these results are doubtful; see the notes after them."], "ionisation": {"vertical_ionisation_energy": {"eV": {"ωB97M-V": 10.22, "PBE0-D3(BJ)": 9.88, "r²SCAN-D4": 9.63, "B2GP-PLYP-D3(BJ)": 9.95, "CCSD(T)": 10.12}, "agreement": "They agree on its sign, and span 0.59 eV (6% of ωB97M-V's).", "of_which_eV": {"spin–orbit": -0.01}}, "adiabatic_ionisation_energy": {"eV": {"ωB97M-V": 9.32, "PBE0-D3(BJ)": 9.18, "r²SCAN-D4": 9.05, "B2GP-PLYP-D3(BJ)": 9.17, "CCSD(T)": 9.28}, "agreement": "They agree on its sign, and span 0.27 eV (3% of ωB97M-V's).", "of_which_eV": {"zero-point": -0.06, "spin–orbit": 0.0}}, "the_ion's_relaxation_from_the_neutral's_structure_in_ωB97M-V_eV": -0.84, "the_orbital_that_is_emptied_in_ωB97M-V": {"percent_on": {"C 2p": 61, "Nb 4d": 22, "O 2p": 8}, "rms_radius_Å": 1.9, "without_that_electron_it_is_a": "doublet"}}, "attachment": {"vertical_electron_affinity": {"eV": {"ωB97M-V": 0.09, "PBE0-D3(BJ)": 0.06, "r²SCAN-D4": 0.07, "B2GP-PLYP-D3(BJ)": -0.12, "CCSD(T)": -0.01}, "agreement": "They disagree on its sign, and span 0.21 eV (233% of ωB97M-V's).", "of_which_eV": {"spin–orbit": 0.0}}, "adiabatic_electron_affinity": {"eV": {"ωB97M-V": 0.73, "PBE0-D3(BJ)": 0.59, "r²SCAN-D4": 0.5, "B2GP-PLYP-D3(BJ)": 0.54, "CCSD(T)": 0.67}, "agreement": "They agree on its sign, and span 0.23 eV (32% of ωB97M-V's).", "of_which_eV": {"zero-point": 0.06, "spin–orbit": 0.0}}, "anion's_vertical_detachment_energy": {"eV": {"ωB97M-V": 1.22, "PBE0-D3(BJ)": 1.1, "r²SCAN-D4": 0.96, "B2GP-PLYP-D3(BJ)": 0.98, "CCSD(T)": 1.1}, "agreement": "They agree on its sign, and span 0.26 eV (21% of ωB97M-V's).", "of_which_eV": {"spin–orbit": 0.0}}, "the_ion's_relaxation_from_the_neutral's_structure_in_ωB97M-V_eV": -0.57, "the_extra_electron's_orbital_in_the_relaxed_anion_in_ωB97M-V": {"percent_on": {"Nb 4d": 79, "H 1s": 7, "C 2p": 5}, "rms_radius_Å": 1.6, "without_that_electron_it_is_a": "singlet"}}, "breaking": {"a_threshold_is": "The least energy that an electron has to bring, for two parts at rest in their lowest forms. An ion can appear later than that, since no barrier or rate of breaking is calculated, and attachment happens only at the molecule's resonances, which aren't calculated either. A negative threshold means that the step gives out energy. To break a bond into neutrals or an ion pair, an electron usually has to excite the molecule first, which can take several eV more than the energy given. Only the breaks that are listed were calculated, and another, such as one within a ligand or the loss of H2 or HX, may need less.", "breaks": [{"parts": [{"species": "NbMe3", "name": "trimethylniobium", "spins": {"NbMe3": "triplet", "NbMe3⁺": "doublet", "NbMe3⁻": "quartet"}, "in_ωB97M-V_eV": {"adiabatic ionisation energy": 6.4, "adiabatic electron affinity": 0.71}}, {"species": "O", "name": "oxygen atom", "spins": {"O": "triplet", "O⁺": "quartet", "O⁻": "doublet"}, "in_ωB97M-V_eV": {"adiabatic ionisation energy": 13.79, "adiabatic electron affinity": 1.47}}], "thresholds": [{"bond dissociation energy at 0 K": "Nb(O)Me3 → NbMe3 + O", "eV": {"ωB97M-V": 7.95, "PBE0-D3(BJ)": 7.85, "r²SCAN-D4": 8.16, "B2GP-PLYP-D3(BJ)": 8.29, "CCSD(T)": 8.24}, "agreement": "They agree on its sign, and span 0.44 eV (6% of ωB97M-V's).", "of_which_eV": {"zero-point": -0.15, "spin–orbit": 0.0}}, {"dissociative ionisation": "e⁻ + Nb(O)Me3 → NbMe3⁺ + O + 2 e⁻", "eV": {"ωB97M-V": 14.36, "PBE0-D3(BJ)": 14.21, "r²SCAN-D4": 14.44, "B2GP-PLYP-D3(BJ)": 14.62, "CCSD(T)": 14.69}, "agreement": "They agree on its sign, and span 0.48 eV (3% of ωB97M-V's).", "of_which_eV": {"zero-point": -0.13, "spin–orbit": 0.0}, "dissociation_energy_of_Nb(O)Me3⁺_into_these_in_ωB97M-V_eV": 5.03}, {"dissociative ionisation": "e⁻ + Nb(O)Me3 → NbMe3 + O⁺ + 2 e⁻", "eV": {"ωB97M-V": 21.74, "PBE0-D3(BJ)": 21.68, "r²SCAN-D4": 21.85, "B2GP-PLYP-D3(BJ)": 21.94, "CCSD(T)": 21.75}, "agreement": "They agree on its sign, and span 0.26 eV (1% of ωB97M-V's).", "of_which_eV": {"zero-point": -0.15, "spin–orbit": 0.0}, "dissociation_energy_of_Nb(O)Me3⁺_into_these_in_ωB97M-V_eV": 12.42}, {"dissociative attachment": "e⁻ + Nb(O)Me3 → NbMe3⁻ + O", "eV": {"ωB97M-V": 7.25, "PBE0-D3(BJ)": 7.13, "r²SCAN-D4": 7.42, "B2GP-PLYP-D3(BJ)": 7.63, "CCSD(T)": 7.48}, "agreement": "They agree on its sign, and span 0.50 eV (7% of ωB97M-V's).", "of_which_eV": {"zero-point": -0.18, "spin–orbit": 0.0}, "dissociation_energy_of_Nb(O)Me3⁻_into_these_in_ωB97M-V_eV": 7.97}, {"dissociative attachment": "e⁻ + Nb(O)Me3 → NbMe3 + O⁻", "eV": {"ωB97M-V": 6.49, "PBE0-D3(BJ)": 6.48, "r²SCAN-D4": 6.67, "B2GP-PLYP-D3(BJ)": 6.92, "CCSD(T)": 6.85}, "agreement": "They agree on its sign, and span 0.44 eV (7% of ωB97M-V's).", "of_which_eV": {"zero-point": -0.15, "spin–orbit": 0.0}, "dissociation_energy_of_Nb(O)Me3⁻_into_these_in_ωB97M-V_eV": 7.21}, {"ion pair": "e⁻ + Nb(O)Me3 → NbMe3⁺ + O⁻ + e⁻", "eV": {"ωB97M-V": 12.89, "PBE0-D3(BJ)": 12.84, "r²SCAN-D4": 12.95, "B2GP-PLYP-D3(BJ)": 13.24, "CCSD(T)": 13.29}, "agreement": "They agree on its sign, and span 0.45 eV (3% of ωB97M-V's).", "of_which_eV": {"zero-point": -0.13, "spin–orbit": 0.0}}]}, {"parts": [{"species": "Nb(O)Me2", "name": "dimethyloxoniobium", "spins": {"Nb(O)Me2": "doublet", "Nb(O)Me2⁺": "singlet", "Nb(O)Me2⁻": "triplet"}, "in_ωB97M-V_eV": {"adiabatic ionisation energy": 7.37, "adiabatic electron affinity": 1.04}}, {"species": "CH3", "name": "methyl radical", "spins": {"CH3": "doublet", "CH3⁺": "singlet", "CH3⁻": "singlet"}, "in_ωB97M-V_eV": {"adiabatic ionisation energy": 9.74, "adiabatic electron affinity": 0.05}}], "thresholds": [{"bond dissociation energy at 0 K": "Nb(O)Me3 → Nb(O)Me2 + CH3", "eV": {"ωB97M-V": 3.09, "PBE0-D3(BJ)": 3.04, "r²SCAN-D4": 2.95, "B2GP-PLYP-D3(BJ)": 3.09, "CCSD(T)": 3.12}, "agreement": "They agree on its sign, and span 0.17 eV (6% of ωB97M-V's).", "of_which_eV": {"zero-point": -0.15, "spin–orbit": 0.0}}, {"dissociative ionisation": "e⁻ + Nb(O)Me3 → Nb(O)Me2⁺ + CH3 + 2 e⁻", "eV": {"ωB97M-V": 10.46, "PBE0-D3(BJ)": 10.36, "r²SCAN-D4": 10.24, "B2GP-PLYP-D3(BJ)": 10.33, "CCSD(T)": 10.45}, "agreement": "They agree on its sign, and span 0.22 eV (2% of ωB97M-V's).", "of_which_eV": {"zero-point": -0.12, "spin–orbit": 0.0}, "dissociation_energy_of_Nb(O)Me3⁺_into_these_in_ωB97M-V_eV": 1.14}, {"dissociative ionisation": "e⁻ + Nb(O)Me3 → Nb(O)Me2 + CH3⁺ + 2 e⁻", "eV": {"ωB97M-V": 12.82, "PBE0-D3(BJ)": 13.03, "r²SCAN-D4": 13.1, "B2GP-PLYP-D3(BJ)": 12.87, "CCSD(T)": 12.93}, "agreement": "They agree on its sign, and span 0.28 eV (2% of ωB97M-V's).", "of_which_eV": {"zero-point": -0.1, "spin–orbit": 0.0}, "dissociation_energy_of_Nb(O)Me3⁺_into_these_in_ωB97M-V_eV": 3.5}, {"dissociative attachment": "e⁻ + Nb(O)Me3 → Nb(O)Me2⁻ + CH3", "eV": {"ωB97M-V": 2.05, "PBE0-D3(BJ)": 2.05, "r²SCAN-D4": 2.05, "B2GP-PLYP-D3(BJ)": 2.18, "CCSD(T)": 2.09}, "agreement": "They agree on its sign, and span 0.13 eV (6% of ωB97M-V's).", "of_which_eV": {"zero-point": -0.21, "spin–orbit": 0.0}, "dissociation_energy_of_Nb(O)Me3⁻_into_these_in_ωB97M-V_eV": 2.78}, {"dissociative attachment": "e⁻ + Nb(O)Me3 → Nb(O)Me2 + CH3⁻", "eV": {"ωB97M-V": 3.04, "PBE0-D3(BJ)": 3.11, "r²SCAN-D4": 3.08, "B2GP-PLYP-D3(BJ)": 3.14, "CCSD(T)": 3.07}, "agreement": "They agree on its sign, and span 0.10 eV (3% of ωB97M-V's).", "of_which_eV": {"zero-point": -0.18, "spin–orbit": 0.0}, "dissociation_energy_of_Nb(O)Me3⁻_into_these_in_ωB97M-V_eV": 3.76}, {"ion pair": "e⁻ + Nb(O)Me3 → Nb(O)Me2⁺ + CH3⁻ + e⁻", "eV": {"ωB97M-V": 10.41, "PBE0-D3(BJ)": 10.44, "r²SCAN-D4": 10.37, "B2GP-PLYP-D3(BJ)": 10.38, "CCSD(T)": 10.4}, "agreement": "They agree on its sign, and span 0.07 eV (1% of ωB97M-V's).", "of_which_eV": {"zero-point": -0.15, "spin–orbit": 0.0}}]}], "notes": ["In ωB97M-V the lowest dissociative ionisation here is e⁻ + Nb(O)Me3 → Nb(O)Me2⁺ + CH3 + 2 e⁻, at 10.46 eV. It's the lowest in the other methods too.", "In ωB97M-V the lowest dissociative attachment here is e⁻ + Nb(O)Me3 → Nb(O)Me2⁻ + CH3, at 2.05 eV. It's the lowest in the other methods too."]}, "structures": [{"species": "Nb(O)Me3", "spin": "singlet", "in_ωB97X-D3(BJ)": {"parts": [{"part": "Nb", "count": 1, "Hirshfeld_charge_e": 0.88}, {"part": "O", "count": 1, "distances_Å": {"Nb–O": 1.685}, "Hirshfeld_charge_e": -0.4}, {"part": "Me", "count": 3, "distances_Å": {"Nb–C": 2.149}, "Hirshfeld_charge_e": -0.16}], "angles_degrees": {"C–Nb–C": [111], "C–Nb–O": [107, 108]}, "zero_point_energy_eV": 2.91, "atoms_Å": "Nb 0.000 0.000 0.000; O -0.953 -1.286 0.527; C 1.734 -0.835 -0.956; H 2.155 -0.119 -1.687; H 1.548 -1.794 -1.465; H 2.499 -1.010 -0.176; C -1.176 1.151 -1.382; H -2.257 1.142 -1.172; H -0.825 2.200 -1.407; H -1.025 0.721 -2.391; C 0.539 1.160 1.727; H -0.234 1.941 1.862; H 0.600 0.581 2.662; H 1.506 1.670 1.559"}}, {"species": "Nb(O)Me3⁺", "spin": "doublet", "⟨S²⟩_in_ωB97M-V": 0.75, "starts_relaxed": {"by the learned potential": 20, "by DFT": 3}, "in_ωB97X-D3(BJ)": {"parts": [{"part": "Nb", "count": 1, "Hirshfeld_charge_e": 1.0, "Hirshfeld_spin": 0.19}, {"part": "O", "count": 1, "distances_Å": {"Nb–O": 1.659}, "Hirshfeld_charge_e": -0.3, "Hirshfeld_spin": 0.02}, {"part": "Me", "count": 2, "distances_Å": {"Nb–C": 2.095}, "Hirshfeld_charge_e": -0.02, "Hirshfeld_spin": 0.0}, {"part": "Me", "count": 1, "distances_Å": {"Nb–C": 2.473}, "Hirshfeld_charge_e": 0.34, "Hirshfeld_spin": 0.79}], "angles_degrees": {"C–Nb–C": [109, 116], "C–Nb–O": [103, 104, 107]}, "zero_point_energy_eV": 2.845, "atoms_Å": "Nb 0.000 0.000 0.000; O -0.850 -0.802 1.178; C 1.386 -1.427 -0.658; H 1.891 -1.072 -1.577; H 0.935 -2.418 -0.827; H 2.146 -1.537 0.140; C -1.636 0.764 -1.690; H -2.402 0.297 -1.048; H -1.500 1.854 -1.650; H -1.291 0.225 -2.584; C 1.004 1.505 1.055; H 0.381 1.996 1.821; H 1.851 1.016 1.575; H 1.413 2.255 0.352"}}, {"species": "Nb(O)Me3⁻", "spin": "doublet", "⟨S²⟩_in_ωB97M-V": 0.75, "starts_relaxed": {"by the learned potential": 20, "by DFT": 3}, "in_ωB97X-D3(BJ)": {"parts": [{"part": "Nb", "count": 1, "Hirshfeld_charge_e": 0.62, "Hirshfeld_spin": 0.85}, {"part": "O", "count": 1, "distances_Å": {"Nb–O": 1.731}, "Hirshfeld_charge_e": -0.54, "Hirshfeld_spin": 0.0}, {"part": "Me", "count": 2, "distances_Å": {"Nb–C": 2.26}, "Hirshfeld_charge_e": -0.36, "Hirshfeld_spin": 0.03}, {"part": "Me", "count": 1, "distances_Å": {"Nb–C": 2.229}, "Hirshfeld_charge_e": -0.36, "Hirshfeld_spin": 0.07}], "angles_degrees": {"C–Nb–C": [91, 111, 113], "C–Nb–O": [106, 114, 118]}, "zero_point_energy_eV": 2.845, "atoms_Å": "Nb 0.000 0.000 0.000; O -1.174 -1.201 0.421; C 1.911 -0.686 -0.992; H 2.485 0.109 -1.509; H 1.725 -1.490 -1.730; H 2.584 -1.116 -0.219; C -1.076 1.482 -1.271; H -1.830 2.076 -0.717; H -0.304 2.199 -1.624; H -1.570 1.070 -2.172; C 0.333 1.566 1.583; H -0.627 1.770 2.097; H 1.068 1.304 2.373; H 0.660 2.527 1.135"}}], "notes_on_the_results": {"doubts": ["ωB97M-V is 0.41 eV from CCSD(T) for e⁻ + Nb(O)Me3 → NbMe3⁺ + O⁻ + e⁻ (and over 0.35 eV for 1 more threshold), so the main value is unsure.", "CCSD(T) is unsure, since its triples move it by 0.70 eV for e⁻ + Nb(O)Me3 → NbMe3 + O⁺ + 2 e⁻ (and over 0.6 eV for 2 more thresholds).", "The methods disagree on the spin of Nb(O)Me2⁻: the singlet is lower in B2GP-PLYP-D3(BJ), by up to 0.05 eV. The relaxed Nb(O)Me2⁻ is taken as the triplet in every method."]}, "run_times": ["ωB97X-D3(BJ) relaxations of a neutral species, with its vibrations, and its single points in four functionals and with spin–orbit coupling, and its ions at that structure, its Hartree–Fock orbitals and its dipole in small fields, in PySCF (14 atoms): 936 s on 8 vCPUs (AMD EPYC).", "CCSD(T) in a quadruple-zeta basis, in PySCF, 18 runs (10 to 14 atoms): 114 to 3,144 s each on 16 vCPUs (AMD EPYC, Intel Xeon).", "search over the ions' shapes, conformers and spins, with the learned potential OrbMol-v2, 4 runs (4 to 14 atoms): 24 to 55 s each on 4 vCPUs (AMD EPYC).", "ωB97X-D3(BJ) relaxations of a cation, with its vibrations, and its single points in four functionals and with spin–orbit coupling, in PySCF (14 atoms): 368 s on 8 vCPUs (AMD EPYC).", "ωB97X-D3(BJ) relaxations of an anion, with its vibrations, and its single points in four functionals and with spin–orbit coupling, in PySCF (14 atoms): 574 s on 8 vCPUs (AMD EPYC).", "search over shapes, conformers and spins, with the learned potential OrbMol-v2 (13 atoms): 28 s on 4 vCPUs (AMD EPYC).", "ωB97X-D3(BJ) relaxations of a neutral species, with its vibrations, and its single points in four functionals and with spin–orbit coupling, and its ions at that structure, its Hartree–Fock orbitals and its dipole in small fields, in PySCF, 4 runs (1 to 13 atoms): 35 to 1,324 s each on 4 vCPUs (AMD EPYC).", "ωB97X-D3(BJ) relaxations of a cation, with its vibrations, and its single points in four functionals and with spin–orbit coupling, in PySCF, 4 runs (1 to 13 atoms): 7 to 491 s each on 4 vCPUs (AMD EPYC).", "ωB97X-D3(BJ) relaxations of an anion, with its vibrations, and its single points in four functionals and with spin–orbit coupling, in PySCF, 4 runs (1 to 13 atoms): 10 to 1,764 s each on 4 vCPUs (AMD EPYC).", "CCSD(T) in a quadruple-zeta basis, in PySCF, 6 runs (1 to 4 atoms): 5 to 14 s each on 4 vCPUs (AMD EPYC)."]}